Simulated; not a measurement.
{"formula": "AgIn5Te8", "space_group": "P-42m", "property": "large polarons", "method": {"name": "r²SCAN+rVV10, by Fröhlich's model and Feynman's solution of it, from the band masses, the Born charges and the vibrations at Γ, with the response to a field in r²SCAN", "program": "dft", "known_error": "In our tests on six simple semiconductors and halides, the electrons' coupling lay within 20% of the value that follows from measurements in five (listed by Devreese, arXiv:cond-mat/0004497) and was half of it in CuCl (whose measured phonon we took from memory), and holes, edges of d or f bands and compounds of Pb, Bi or Po weren't tested."}, "notes": ["Spin–orbit coupling is left out. Where an edge is made of the levels of In or Te, other than s levels, it can change that carrier's mass severalfold, and the other values change with the mass.", "Masses are in electron masses, at the polar phonons' energy from each band edge, and α is the Fröhlich coupling. The model leaves out short-range forces, which can trap a carrier whatever its α.", "Here k is in the reciprocal vectors of the cell that is given.", "The remaining notes are on the crystal's structure and ground state.", "r²SCAN+rVV10 puts Cu's and Ag's filled d levels too high, so such a compound's gap is typically 0.6 to 1.1 eV too narrow, and can close.", "With spin–orbit coupling a gap in r²SCAN+rVV10 is usually too narrow, so it needn't be nearer the real one than the gap without."], "caution": "Some of these results are doubtful; see the notes after them.", "structure": {"cell": {"a": 6.23, "c": 12.595}, "sites": [["Ag", "1a", 0, 0, 0], ["In", "1b", 0.5, 0.5, 0.5], ["In", "4m", 0, 0.5, 0.244], ["Te", "4n", 0.2232, 0.2232, 0.3877], ["Te", "4n", 0.2727, 0.2727, 0.8883]], "relaxed_in": "r²SCAN+rVV10", "starting_structure": "a calculated one from the Materials Project"}, "values": {"electron_frohlich_coupling": 0.26, "electron_polaron_binding_meV": 4.4, "electron_polaron_mass_m_e": 0.11, "hole_frohlich_coupling": null, "hole_polaron_binding_meV": null, "hole_polaron_mass_m_e": null, "mean_longitudinal_polar_phonon_meV": 17}, "ground_state": {"method": "r²SCAN+rVV10", "program": "dft", "energy_above_hull_meV_per_atom": 0, "magnetic_order": "none"}, "notes_on_the_results": {"notes": ["ε∞ is 9.36 and ε₀ is 12.5, and 1/ε∞ − 1/ε₀, as a mean over directions, is 0.0268. The longitudinal polar modes that screen most lie between 6 and 23 meV. One mean stands for them only roughly.", "Electrons, at Γ: the conductivity mass is 0.11, and α uses ⟨√m⟩² = 0.11. Summed over the polar modes, α is 0.26, and with a mean phonon of 17 meV the length √(ħ/2mω) is 44.9 Å. The polaron is bound by 4.4 meV, and its mass is 0.11.", "Holes, at Γ: the conductivity mass is 0.41, and α uses ⟨√m⟩² = 0.59, over 2 bands. Summed over the polar modes, α is 0.60, and with a mean phonon of 17 meV the length √(ħ/2mω) is 19.5 Å. The polaron is bound by 10.3 meV, and its mass is 0.46. By direction and band, the masses run from about 0.099 to 12 or more, so one mass stands for them only roughly. None of these numbers for the holes counts as a value, since in r²SCAN+rVV10 another valley at a point near k = (0.43, 0.43, 0.5), or a flat stretch of the band, lies within 0.05 eV of their edge, and the model leaves that out.", "With so narrow a calculated gap, ε∞ and a light band's mass can be far off, and the polarons' values with them."]}, "run_times": {"this_property": ["r²SCAN+rVV10 finite-difference Γ-point phonons with their ground state (14 atoms, 72 k-points): 3.0 min on 16 vCPUs (AMD EPYC).", "r²SCAN DFPT permittivity and Born charges with their ground state (14 atoms, 72 k-points, further k-points of its own for the field's response): 8 s on one H100 GPU.", "r²SCAN+rVV10 single point with band energies, 3 runs (14 atoms, 72 k-points): from 15 s (bands at 17 k-points) to 27 s (bands at 49 k-points) on 16 vCPUs (AMD EPYC), summing to 64 s.", "Together these used 64 vCPU-minutes and 8 s of an H100."]}}